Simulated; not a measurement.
{"formula": "Ag3PO4", "space_group": "C2/c", "property": "spin–orbit splittings at the band edges", "method": {"name": "r²SCAN with spin–orbit coupling", "program": "dft", "known_error": "In our tests on 11 semiconductors with no atom heavier than tellurium, r²SCAN's split-off energies were typically 5% under the measured ones (in Carrier and Wei, arXiv:cond-mat/0403409), while its gaps are usually too narrow, and its spin splittings have had only one test against measurement (Sakano et al., arXiv:1205.3005)."}, "notes": ["The bands, and so the gap, were made self-consistent with spin–orbit coupling, with no atom moved.", "The crystal has an inversion, which with time reversal keeps every level twofold, so no band's spins are split.", "Coordinates of k are in the reciprocal axes of the conventional cell.", "The remaining notes are on the crystal's structure and ground state.", "r²SCAN puts Cu's and Ag's filled d levels too high, so such a compound's gap is typically 0.8 to 1.5 eV too narrow, and can close."], "values": {"r²SCAN_gap_without_the_coupling_eV": 0.76, "r²SCAN_gap_with_the_coupling_eV": 0.76, "valence_top_at": "near k = (0, 0.58, 0)", "conduction_bottom_at": "Γ", "valence_spin_splitting_meV": 0, "valence_spin_splitting_coefficient_α_eV_Å": 0, "conduction_spin_splitting_meV": 0, "conduction_spin_splitting_coefficient_α_eV_Å": 0}, "structure": {"cell": {"a": 9.996, "b": 4.942, "c": 9.988, "beta": 116.16}, "sites": [["Ag", "4a", 0, 0, 0], ["Ag", "8f", 0.2369, 0.447, 0.0955], ["P", "4e", 0, 0.5084, 0.25], ["O", "8f", 0.084, 0.3278, 0.389], ["O", "8f", 0.1124, 0.312, 0.7224]], "relaxed_in": "r²SCAN", "starting_structure": "a guess, made by putting other elements into another crystal's structure, and relaxing or resizing it with learned potentials"}, "ground_state": {"method": "r²SCAN", "program": "dft", "energy_above_hull_meV_per_atom": 0, "magnetic_order": "none"}, "notes_on_the_results": {"notes": ["Without the coupling, neither edge is a threefold level that lies clear of the other bands, so no split-off energy is given."]}, "run_times": {"this_property": ["r²SCAN+SOC single point with band energies (16 atoms, 64 k-points, with a search for the band edges over many further k-points): 16 s on 16 vCPUs (AMD EPYC)."]}}